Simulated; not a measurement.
{"formula": "Ba4BiScTi4O15", "space_group": "Cmmm", "property": "band gap under pressure", "method": {"name": "r²SCAN, from cells of slightly less and more volume with the shape and atoms relaxed, at 0 K", "program": "dft", "known_error": "In our tests of r²SCAN on nine mostly stiff crystals without moments, the gap's dE/d ln V was on average 1.0 eV from the measured one and its dE/dP 7 meV per GPa, though a soft crystal's error per GPa can be many times that."}, "notes": ["The slopes leave out spin–orbit coupling, which can change them.", "The remaining notes are on the crystal's structure and ground state.", "With spin–orbit coupling a gap in r²SCAN is usually too narrow, so it needn't be nearer the real one than the gap without."], "caution": "Some of these results are doubtful; see the notes after them.", "structure": {"cell": {"a": 5.685, "b": 28.191, "c": 4.002}, "sites": [["Ba", "4i", 0, 0.2001, 0], ["Ba", "4i", 0, 0.3998, 0], ["Bi", "2a", 0, 0, 0], ["Sc", "2c", 0.5, 0, 0.5], ["Ti", "4j", 0, 0.0996, 0.5], ["Ti", "4j", 0, 0.3, 0.5], ["O", "2b", 0.5, 0, 0], ["O", "4f", 0.25, 0.25, 0.5], ["O", "4i", 0, 0.0979, 0], ["O", "4i", 0, 0.2999, 0], ["O", "8q", 0.2292, 0.0499, 0.5], ["O", "8q", 0.2476, 0.35, 0.5]], "relaxed_in": "r²SCAN", "starting_structure": "a calculated one from the Alexandria database"}, "values": {"gap_slope_with_pressure_meV_per_GPa": 12.1, "gap_slope_with_log_volume_eV": -2.12, "least_direct_gap_slope_with_log_volume_eV": null, "hydrostatic_bulk_modulus_GPa": 175}, "ground_state": {"method": "r²SCAN", "program": "dft", "energy_above_hull_meV_per_atom": 55, "band_gap_eV": 2.4, "band_gap_with_spin_orbit_eV": 1.94, "magnetic_order": "none"}, "notes_on_the_results": {"notes": ["With 2% less and more volume (steps of 0.02 in ln V), and the shape and atoms relaxed, the pressure changes by +3.67 and −3.35 GPa, which is a bulk modulus of 175 GPa. Each 1% of volume changes a by 0.34%, b by 0.32% and c by 0.34%.", "The r²SCAN gap changes by +42 meV when squeezed and by −43 meV when stretched, so dE/d ln V is −2.12 eV and dE/dP is 12.1 meV per GPa.", "The least direct gap is given no slope, since the cell folds the bands of a smaller one.", "Its elastic constants didn't settle whether the structure is mechanically stable, and these results are for it with its symmetry kept.", "The remaining notes are on the crystal's structure and ground state.", "Without spin–orbit coupling, a wide gap in r²SCAN of an oxide of Bi is typically within about 10% of the measured edge of absorption."]}, "run_times": {"this_property": ["r²SCAN relaxation in a fixed cell, 6 runs (25 atoms, 112 k-points): from 13 s (1 step) to 51 s (5 steps) on 16 vCPUs, summing to 3.0 min.", "r²SCAN single point with band energies, 3 runs (25 atoms, 30 k-points, bands at 39 k-points): 12 to 32 s each on 16 vCPUs (Intel Xeon), summing to 58 s.", "Together these used 64 vCPU-minutes."]}}